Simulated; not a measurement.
{"material": "amorphous Ta₅₀Zr₅₀ oxide", "family": "amorphous high-κ oxides", "design": {"base": "Zr", "second": "Ta", "second_percent": 50, "third": null, "third_percent": 0, "fourth": null, "fourth_percent": 0, "nitrogen": 0}, "nominal_atomic_percent": {"O": 69.23, "Ta": 15.38, "Zr": 15.38}, "method": "The learned potential PET-MAD-S 1.6 cooled 6 melts of about 104 atoms (starting temperature 4200 to 4500 K) at 92 to 98 K/ps, with its pressure corrected to DFT's, to 45% of their starting temperature, and then to 300 K in a few ps. r²SCAN+rVV10 then relaxed each glass's atoms and volume at 0 K. Springs kept the hot anions from pairing. So fast a quench leaves more disorder than a real glass has, and the composition may really crystallise or unmix. VASP then calculated the cells in r²SCAN+rVV10 at one k-point, without spin. A cell counts as relaxed if no force is over 0.15 eV/Å. A learned potential proposes how the ions follow a strain or a field, and directions in which it slides are pinned. That can leave one cell's modulus a fifth too high. The moduli are Voigt's averages, an upper bound. Neighbours are counted within 1.32 times the cation's usual distance to its three nearest anions, and their means are over the cations. The mean bond length averages each kind of bond's median. The formation energy is from the elements' crystals and molecules, whose runs had their own cutoff and k-meshes, with no correction. The electrons' responses are plain r²SCAN's. The spectrum is of independent electrons on a finer mesh, with the empty bands raised by HSE06's shift. Tauc's line is fitted where α is 30,000 to 200,000 per cm, and no gap is given where it ends well below the cells' lowest transitions. The index is at 633 nm, from ε∞ in a finite field, with that spectrum's dispersion.", "check_against_measurements": {"summary": "Against measurements on dense films and bulk glasses of oxides and oxynitrides, this method's mean error, and its root-mean-square error in a change, were: density 1% low and 5% (45 cases); Young's modulus 18% low and 21% (29 cases); index 1% high and 3% (34 cases); dielectric constant κ 3% low and 37% (76 cases); Tauc gap 13% low and 23% (31 cases, and 1 with no value). Over amorphous materials of all sorts, they were 1% high and 2% for 50 bond lengths, and 1% high and 13% for 53 coordination numbers. No formation energy or thermal conductivity was compared.", "properties": {"density": {"bar": "met", "least_change_taken_as_resolved": "12%"}, "Young's modulus": {"bar": "missed, with an error in a change of 21% (23% among films), against a bar of 11% and 64% for predicting no change", "least_change_taken_as_resolved": "26%"}, "refractive index": {"bar": "missed, with an error in a change of 4.1% among films, against a bar of 3.5% and 19% for predicting no change", "least_change_taken_as_resolved": "7%"}, "dielectric constant κ": {"bar": "missed, with an error in a change of 37% (45% among films), against a bar of 15% and 90% for predicting no change", "least_change_taken_as_resolved": "57%"}, "Tauc gap": {"bar": "missed, with an error in a change of 23%, against a bar of 9% and 39% for predicting no change", "least_change_taken_as_resolved": "26%"}, "mean bond length": {"bar": "missed, with an error in a change of 2.7% among films, against a bar of 2% and 22% for predicting no change", "least_change_taken_as_resolved": "4%"}, "mean coordination number": {"bar": "missed, with an error in a change of 13% (15% among films), against a bar of 10% and 69% for predicting no change", "least_change_taken_as_resolved": "17%"}}}, "known_limit": "In the comparison with measurements, five of nine films with much La or Zr had a calculated κ of 1.6 to 1.8 times the measured one, though two of LaLuO₃ had a third too little. So a rise in κ that comes from adding either may not be real.", "density_g_per_cm3": {"mean": 6.939, "standard_error": 0.064, "cells": 6}, "youngs_modulus_gpa": {"mean": 115.677, "standard_error": 5.913, "cells": 6}, "refractive_index": {"mean": 2.17, "standard_error": 0.006, "cells": 4}, "static_dielectric_constant": {"mean": 21.719, "standard_error": 0.705, "cells": 4}, "tauc_gap_ev": {"mean": 4.815, "standard_error": 0.01, "cells": 4}, "mean_coordination": {"mean": 6.24, "standard_error": 0.045, "cells": 6}, "mean_bond_length_angstrom": {"mean": 2.063, "standard_error": 0.005, "cells": 6}, "formation_energy_ev_per_atom": {"mean": -3.329, "standard_error": 0.005, "cells": 6}, "reuss_lower_bound_on_youngs_modulus_gpa": 98.583, "neighbours": {"O": {"Ta": {"number": 1.312, "median_distance_angstrom": 1.98}, "Zr": {"number": 1.461, "median_distance_angstrom": 2.138}}, "Ta": {"O": {"number": 5.906, "median_distance_angstrom": 1.98}}, "Zr": {"O": {"number": 6.573, "median_distance_angstrom": 2.138}}}, "spectrum": {"note": "Near and below the gap it includes the defect states that so fast a quench leaves.", "photon_energy_ev": [3.8, 4.3, 4.8, 5.3, 5.8, 6.3, 6.8, 7.3, 7.8], "epsilon_2": [0.0, 0.0, 0.021, 0.584, 2.294, 4.294, 5.555, 5.832, 5.642]}, "notes_on_the_results": {"remarks": ["HSE06's highest filled and lowest empty levels at Γ, which may be a defect's, lie 4.90, 4.80, 4.78, 4.62 eV apart in the cells. It puts the six levels on each side of the gap 1.08 eV further apart, on average, than r²SCAN does.", "Tauc's line is fitted to the cells' mean r²SCAN spectrum of independent electrons, raised by that much, where α is 30,000 to 200,000 cm⁻¹. α first reaches 10,000 cm⁻¹ at 5.00 eV and 100,000 cm⁻¹ at 5.50 eV.", "The cells' own indices are 2.175, 2.177, 2.153, 2.175, and those cells' mean density is 6.852 g/cm³."]}, "run_times": ["melt and quench on the learned potential PET-MAD-S 1.6 (with VASP's single points, to correct its pressure), 6 runs (104 atoms): 6,537 to 24,357 s each on 4 vCPUs (AMD EPYC).", "r²SCAN+rVV10 relaxation in VASP, 6 runs (104 atoms): 391 to 709 s each on 16 vCPUs (AMD EPYC, Intel Xeon).", "r²SCAN response to a field in VASP, 4 runs (104 atoms): 1,030 to 4,648 s each on 16 vCPUs (AMD EPYC, Intel Xeon).", "r²SCAN+rVV10 force constants in VASP, 4 runs (104 atoms): 431 to 906 s each on 16 vCPUs (AMD EPYC, Intel Xeon).", "r²SCAN+rVV10 elastic constants in VASP, 6 runs (104 atoms): 787 to 1,192 s each on 16 vCPUs (AMD EPYC, Intel Xeon).", "HSE06 levels in VASP, 4 runs (104 atoms): 177 to 337 s each on 16 vCPUs (AMD EPYC, Intel Xeon).", "r²SCAN optical spectrum in VASP, 4 runs (104 atoms): 842 to 1,253 s each on 16 vCPUs (AMD EPYC)."]}